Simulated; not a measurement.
{"formula": "La2NiIrO6", "space_group": "P2_1/c", "property": "band gap and magnetic moments under pressure", "method": {"name": "r²SCAN+U (U = 2.4 eV on Ni), from cells of slightly less and more volume with the shape and atoms relaxed, at 0 K", "program": "dft", "known_error": "In our tests of r²SCAN on nine mostly stiff crystals without moments, the gap's dE/d ln V was on average 1.0 eV from the measured one and its dE/dP 7 meV per GPa, though a soft crystal's error per GPa can be many times that, and those tests say nothing of a magnet's slopes."}, "notes": ["The slopes leave out spin–orbit coupling, which can change them.", "The remaining notes are on the crystal's structure and ground state.", "The magnetic orders were compared without spin–orbit coupling, which is strong on Ir, and can change which is lowest.", "r²SCAN+U can choose the wrong magnetic order, or give one to a crystal that really has none."], "caution": "Some of these results are doubtful; see the notes after them.", "structure": {"cell": {"a": 5.576, "b": 5.687, "c": 9.589, "beta": 125.1}, "sites": [["La", "4e", 0.2354, 0.0517, 0.7487], ["Ni", "2a", 0, 0, 0], ["Ir", "2d", 0.5, 0, 0.5], ["O", "4e", 0.1549, 0.2056, 0.4521], ["O", "4e", 0.2572, 0.7121, 0.4553], ["O", "4e", 0.341, 0.0175, 0.2531]], "relaxed_in": "r²SCAN+U (U = 2.4 eV on Ni)", "starting_structure": "a calculated one from the Materials Project"}, "values": {"gap_slope_with_pressure_meV_per_GPa": -7.9, "gap_slope_with_log_volume_eV": 1.35, "least_direct_gap_slope_with_log_volume_eV": 0.98, "log_moment_slope_with_log_volume": 0.28, "hydrostatic_bulk_modulus_GPa": 170}, "ground_state": {"method": "r²SCAN+U", "program": "dft", "energy_above_hull_meV_per_atom": 0, "band_gap_eV": 0.13, "band_gap_with_spin_orbit_eV": 0.14, "magnetic_order": "ferrimagnetic"}, "notes_on_the_results": {"notes": ["With 1% less and more volume (steps of 0.01 in ln V), and the shape and atoms relaxed, in the same magnetic order, the pressure changes by +1.73 and −1.67 GPa, which is a bulk modulus of 170 GPa. Each 1% of volume changes a by 0.17%, b by 0.54% and c by 0.23%, and the angles too.", "The r²SCAN+U gap changes by −14 meV when squeezed and by +13 meV when stretched, so dE/d ln V is 1.35 eV and dE/dP is −7.9 meV per GPa.", "The least direct gap changes by −10 meV when squeezed and by +10 meV when stretched, so its dE/d ln V is 0.98 eV and its dE/dP is −5.7 meV per GPa.", "The integral of the spin density's size, which is 0.28 μB per atom, changes by −0.29% when squeezed and by +0.27% when stretched, so d ln m/d ln V is 0.28. The net moment doesn't change.", "A slope of under 1 eV in the volume is within the method's error, so even its sign is unsure.", "The remaining notes are on the crystal's structure and ground state.", "The crystal has moments on Ir, which has no U, and in our tests on such compounds so narrow a gap in r²SCAN+U was typically a seventh of HSE06's."]}, "run_times": {"this_property": ["r²SCAN+U relaxation in a fixed cell, 9 runs (20 atoms, 150 k-points, spin-polarised): from 26 s (1 step) to 86 s (6 steps) on 16 vCPUs (AMD EPYC), summing to 8.4 min.", "r²SCAN+U single point with band energies, 3 runs (20 atoms, 150 k-points, spin-polarised): from 49 s (bands at 168 k-points) to 62 s (bands at 166 k-points) on 16 vCPUs (AMD EPYC), summing to 2.7 min.", "Together these used 3.0 vCPU-hours."]}}